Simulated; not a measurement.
{"formula": "Hg2CdSeS2", "space_group": "Cmc2_1", "property": "spontaneous polarisation and its reversal", "method": {"name": "r²SCAN+rVV10, by the Berry phase along a path from a relaxed non-polar structure, at 0 K", "program": "The DFT code, with our own scripts for that structure, the path, the branch and the barrier", "known_error": "In our tests on 22 ferroelectric phases, the polarisation at 0 K was typically 28% from the one measured at finite temperature and usually too high, by half or more in all five with barriers under 5 meV per atom. At worst it was 6.6 times the measured one in SrBi₂Ta₂O₉ and 3.5 times in Sn₂P₂S₆, or 1.9 and 2.3 times other published values, which we took up only after seeing those misses. No measurement tests the barrier or the field."}, "notes": ["The polarisation is the change from the reference, a non-polar structure halfway to the reversed crystal, on the one branch that the Berry phase follows over 7 points of a path from there to the crystal, which are interpolated and not relaxed. It is the charge that this route carries, and one that moves other atoms, or turns whole molecules, can give another size or the opposite sign.", "The reference was relaxed with its symmetry held, and is given with its own axes, origin and order of sites.", "The shifts of the crystal's sites run from the reference to the crystal, and are measured from the mean of the S atoms.", "The reference is the top of the path. Another route could be easier.", "The ideal field comes from the path's steepest slope of the energy against the polarisation, with the whole crystal turning over at once. Real crystals switch at far lower fields, by moving the walls between domains, if they don't break down first.", "The search went on to far references, which take a large shear, or a shift of over 1.2 Å for some atom or 0.56 Å as a root mean square.", "Of six far references that were found, DFT was given only the two that a learned potential, PET-OMat, chose after relaxing each itself. No value here is the potential's.", "Spin–orbit coupling, which the path leaves out, may narrow the gap along it, and if it closes the gap the polarisation doesn't hold.", "The tests that give the known error had no compound of Hg.", "The remaining notes are on the crystal's structure and ground state.", "The ground state's two gaps alone don't show whether spin–orbit coupling has inverted the bands."], "caution": "The crystal's structure or ground state is in some doubt; see the notes after the results.", "structure": {"cell": {"a": 12.642, "b": 7.3, "c": 6.891}, "sites": [["Hg", "8b", 0.1714, 0.1621, 0], ["Cd", "4a", 0, 0.3235, 0.4831], ["Se", "4a", 0, 0.3321, 0.8667], ["S", "8b", 0.1674, 0.1657, 0.371]], "relaxed_in": "r²SCAN+rVV10", "starting_structure": "a calculated one from the Alexandria database"}, "values": {"spontaneous_polarisation_μC_per_cm2": 51.2, "switching_barrier_upper_bound_meV_per_atom": 84.2, "polar_well_depth_upper_bound_meV_per_atom": 84.2, "ideal_switching_field_upper_bound_MV_per_cm": 16.9, "its_components_along_the_axes_μC_per_cm2": {"c": 51.2}, "quanta_between_branches_μC_per_cm2": {"c": 34.7}, "shifts_along_the_polarisation_Å": {"Hg": 0.89, "Cd": 0.77, "Se": -0.03, "S": 0.0}, "reference_band_gap_eV": 0.23, "reference_energy_above_the_crystal_meV_per_atom": 84.2, "reference_structure": {"space_group": "Cmcm", "cell": {"a": 13.193, "b": 7.641, "c": 6.135}, "sites": [["Hg", "8g", 0.1735, 0.1608, 0.25], ["Cd", "4c", 0, 0.6759, 0.25], ["Se", "4c", 0, 0.3309, 0.25], ["S", "8g", 0.1668, 0.8347, 0.25]]}}, "ground_state": {"method": "r²SCAN+rVV10", "program": "dft", "energy_above_hull_meV_per_atom": 43, "magnetic_order": "none"}, "notes_on_the_results": {"notes": ["The path has a gap at every point that was calculated.", "A far one, in space group I4/mmm, lies 97.3 meV per atom above the crystal. It gives no polarisation, since it has no gap, or one under 0.15 eV, in r²SCAN+rVV10 (whose gaps are usually too narrow).", "A far one, in space group C2/m, lies 384 meV per atom above the crystal. It gives no polarisation, since it has no gap, or one under 0.15 eV, in r²SCAN+rVV10 (whose gaps are usually too narrow).", "The remaining notes are on the crystal's structure and ground state.", "In r²SCAN+rVV10, a gap as narrow as this crystal's is often half the real one, or less."]}, "run_times": {"this_property": ["r²SCAN+rVV10 relaxation, 9 runs (12 atoms): from 7 s (72 k-points, 2 steps) to 37 s (64 k-points, 18 steps) on 16 vCPUs (AMD EPYC), summing to 3.3 min.", "r²SCAN+rVV10 single point (12 atoms, 120 k-points): 16 s on 4 vCPUs (AMD EPYC).", "r²SCAN+rVV10 single point, 2 runs (12 atoms, 324 k-points): 13 to 14 s each on 16 vCPUs (AMD EPYC).", "r²SCAN+rVV10 single point with band energies (12 atoms, 80 k-points, bands at 84 k-points): 13 s on 16 vCPUs (AMD EPYC).", "r²SCAN+rVV10 single point with band energies (12 atoms, 80 k-points, bands at 4 k-points): 12 s on 4 vCPUs (AMD EPYC).", "r²SCAN+rVV10 single point with Berry-phase polarisation, 7 runs (12 atoms, 150 k-points): 53 s to 1.7 min each on 4 vCPUs, summing to 10 min.", "The learned potential PET-OMat, screening of polarisation-switching paths (12 atoms, 6 paths): 29 s on 4 vCPUs (AMD EPYC).", "Together these used 1.8 vCPU-hours."]}}